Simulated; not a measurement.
{"formula": "Tl2TeO3", "space_group": "P2_1/c", "property": "relaxed structure and formation energy", "method": {"name": "r²SCAN+rVV10", "program": "our DFT code", "known_error": "On layered crystals in our tests, it missed measured formation enthalpies by 0.08 eV per atom and volumes by 1.9% on average. Its competing phases and elements may have used one too. Put on one zero, their energies agreed within 0.13 meV per atom in nine of ten, but about one magnetic run in fifty ended in another state."}, "notes": ["The values with spin–orbit coupling rest on a further run, with no atom moved. All the others leave it out. In our tests on six compounds, our DFT code and VASP differed by 0.01 eV per atom on average in the coupling's effect on the formation energy.", "The hull is built from a list of measured and predicted phases of these elements, in the same method. Most of those were relaxed by a learned potential and then loosely by DFT, which in a few left the potential's cell as it was.", "Without spin–orbit coupling, which lowers free atoms of Tl, Pb, Bi and Po, the cohesive energy is too high.", "A label such as Tl1 counts that element's sites, in the structure's order.", "The formation energy is relative to hcp Tl, trigonal Te and O₂ molecules.", "The gap in r²SCAN+rVV10 is typically 20 to 30% too narrow, by our tests."], "structure": {"cell": {"a": 8.877, "b": 4.824, "c": 11.693, "beta": 109.48}, "sites": [["Tl", "4e", 0.0044, 0.2348, 0.3854], ["Tl", "4e", 0.3079, 0.2305, 0.1884], ["Te", "4e", 0.3339, 0.7494, 0.4291], ["O", "4e", 0.1142, 0.7006, 0.3424], ["O", "4e", 0.3312, 0.1384, 0.4265], ["O", "4e", 0.4078, 0.6956, 0.2976]], "relaxed_in": "r²SCAN+rVV10", "before_relaxation": {"source": "a calculated one from the Materials Cloud three-dimensional crystals database, as copied in the data set Massive Atomic Diversity", "space_group": "P2_1/c", "cell": {"a": 9.116, "b": 4.663, "c": 11.957, "beta": 111.49}, "sites": [["Tl", "4e", 0.0089, 0.2385, 0.3833], ["Tl", "4e", 0.3098, 0.2289, 0.1834], ["Te", "4e", 0.3461, 0.7486, 0.4316], ["O", "4e", 0.118, 0.7257, 0.3412], ["O", "4e", 0.3527, 0.1687, 0.4419], ["O", "4e", 0.4099, 0.7077, 0.2938]]}}, "values": {"formation_energy_eV_per_atom": -1.022, "energy_above_hull_meV_per_atom": 0, "cohesive_energy_eV_per_atom": 3.65, "band_gap_eV": 2.6, "gap_is_direct": false, "least_direct_gap_eV": 2.61, "density_g_per_cm3": 8.22, "volume_Å3_per_atom": 19.67, "magnetic_order": "none", "formation_energy_with_spin_orbit_eV_per_atom": -0.963, "band_gap_with_spin_orbit_eV": 2.5, "least_direct_gap_with_spin_orbit_eV": 2.51, "dimensions_of_bonding": 2, "is_polar": false, "nearest_neighbours_Å": {"Te–O": 1.88, "Tl–O": 2.48}, "neighbours": {"Tl1": "4 O at 2.52 to 2.86 Å [TlO₄, all to one side, with angles of 59 to 126°]", "Tl2": "4 O at 2.48 to 2.88 Å [TlO₄, all to one side, with angles of 60 to 124°; 1 more O at 3.20 Å]", "Te": "3 O (2 at 1.88 and 1 at 1.89 Å) [TeO₃ trigonal pyramid]", "O1": "1 Te at 1.89 Å and 3 Tl (1 at 2.52, 1 at 2.57 and 1 at 2.86 Å)", "O2": "1 Te at 1.88 Å and 2 Tl at 2.76 and 2.82 Å", "O3": "1 Te at 1.88 Å and 3 Tl (1 at 2.48, 1 at 2.59 and 1 at 2.88 Å)"}, "shortest_distances_of_other_pairs_Å": {"Tl–Tl": 3.53}, "lowest_mixture_of_other_formulas": [{"formula": "Tl2Te2O5", "space_group": "P2_1/c", "share_of_atoms": 0.562, "formation_energy_eV_per_atom": -1.075, "structure_is_from": "the Materials Project"}, {"formula": "Tl6TeO6", "space_group": "R-3", "share_of_atoms": 0.406, "formation_energy_eV_per_atom": -0.957, "structure_is_by_analogy": true}, {"formula": "Tl2Te", "space_group": "C2/c", "share_of_atoms": 0.031, "formation_energy_eV_per_atom": -0.342, "structure_is_from": "the Materials Project"}], "energy_above_that_mixture_meV_per_atom": -18}, "measured": ["Measured on Tl2TeO3 (Pban): volume 20.07 Å³/atom (diffraction).", "Measured on Tl2TeO3 (Pban): volume 20.17 Å³/atom (298 K, diffraction)."], "notes_on_the_results": {"notes": ["DFT reaches this structure both by itself and after a learned potential has taken the relaxation's first steps. No distortion of lower symmetry was looked for, except any that an order of spins or orbitals brings, so the crystal may be unstable against one.", "Through its 4 O, each Tl shares edges with 2 Tl and 1 Te, and corners with 3 Tl (Tl–O–Tl 94 to 126°) and 2 Te. Through its 3 O, Te shares edges with 2 Tl, and corners with 4 Tl.", "The strongest bonds, judged by their lengths, form layers, and the shortest contact between those is Te–O at 2.94 Å.", "Another structure of this formula, a measured one (COD 8101625) in space group Pban, lies 3 meV per atom above the crystal, which counts as a tie, and has nearly the same volume.", "No moments survive from a start with parallel spins.", "The band gap is indirect, from a point near k = (0, 0.25, 0) to a point near k = (0, 0.34, 0). At their nearest, the two edges' k-points lie 0.12 Å⁻¹ apart. The least direct gap lies at a point near k = (0, 0.33, 0). Here k is in the reciprocal axes of the conventional cell."]}, "run_times": {"relaxation_and_ground_state": ["The learned potential PET-MAD, first guess at the structure, which DFT may not use (24 atoms): 12 s on 4 vCPUs (Intel Xeon).", "Our DFT code, r²SCAN+rVV10 single point, 2 runs (24 atoms, 18 k-points, spin-polarised): 9 to 12 s each on 16 vCPUs (AMD EPYC).", "Our DFT code, r²SCAN+rVV10 single point (24 atoms, 12 k-points): 12 s on 4 vCPUs (AMD EPYC).", "Our DFT code, r²SCAN+rVV10 relaxation, 4 runs (24 atoms): from 13 s (12 k-points, 4 steps) to 20 s (18 k-points, 9 steps) on 16 vCPUs (AMD EPYC), summing to 64 s.", "Our DFT code, r²SCAN+rVV10 single point with band energies, 3 runs (24 atoms, 18 k-points): from 11 s (bands at 23 k-points) to 20 s (bands at 74 k-points) on 16 vCPUs (AMD EPYC), summing to 46 s.", "Our DFT code, r²SCAN+rVV10+SOC single point with band energies (24 atoms, 12 k-points, bands at 15 k-points): 24 s on 16 vCPUs (AMD EPYC).", "Together these used 43 vCPU-minutes."]}}